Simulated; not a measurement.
{"formula": "MnPt12Zn3", "space_group": "P4/mmm", "property": "relaxed structure and formation energy", "method": {"name": "r²SCAN", "program": "our DFT code", "known_error": "On magnetic metals in our tests, it missed measured formation enthalpies by 0.08 eV per atom and volumes by 2% on average. Its competing phases and elements may have used any of our builds. Put on one zero, their energies agreed within 0.13 meV per atom in nine of ten, but about one magnetic run in fifty ended in another state."}, "notes": ["A learned potential took the relaxation's first steps, and DFT finished it. No distortion of lower symmetry was looked for, except any that an order of spins or orbitals brings, so the crystal may be unstable against one.", "The values with spin–orbit coupling rest on a further run, with no atom moved and the spins started along c. All the others leave it out. In our tests on six compounds, our DFT code and VASP differed by 0.01 eV per atom on average in the coupling's effect on the formation energy.", "The hull is built from a list of measured and predicted phases of these elements, in the same method. Most of those were relaxed by a learned potential and then loosely by DFT, which in a few left the potential's cell as it was.", "In our tests the cohesive energies of 22 transition metals missed by 0.4 eV per atom on average, and a compound carries its elements' errors in proportion.", "The states at the Fermi level are averaged over about 0.1 eV.", "A label such as Pt1 counts that element's sites, in the structure's order.", "The formation energy is relative to antiferromagnetic δ-Mn (lower in r²SCAN than its usual form), fcc Pt and hcp Zn.", "Our list of phases has no other structure of this formula, so none was compared.", "r²SCAN can give a metal moments that are too large, or that the real one lacks, and can choose the wrong order."], "caution": "Some of these results are doubtful; see the notes after them.", "values": {"formation_energy_eV_per_atom": -0.406, "energy_above_hull_meV_per_atom": 0, "cohesive_energy_eV_per_atom": 5.14, "band_gap_eV": 0.0, "states_at_fermi_level_per_eV_per_atom": 0.77, "unenhanced_sommerfeld_coefficient_mJ_per_K2_per_mol_of_atoms": 1.82, "density_g_per_cm3": 18.17, "volume_Å3_per_atom": 14.81, "magnetic_order": "ferromagnetic", "kind_of_order_is_decided_in_this_method": false, "net_moment_μB_per_formula_unit": 4.18, "formation_energy_with_spin_orbit_eV_per_atom": -0.382, "band_gap_with_spin_orbit_eV": 0.0, "states_at_fermi_level_with_spin_orbit_per_eV_per_atom": 0.84, "dimensions_of_bonding": 3, "is_polar": false, "nearest_neighbours_Å": {"Pt–Zn": 2.74, "Pt–Pt": 2.75, "Mn–Pt": 2.76}, "neighbours": {"Mn": "12 Pt at 2.76 Å [cuboctahedron]", "Pt1": "4 Mn at 2.76 Å and 8 Pt at 2.76 Å [cuboctahedron]", "Pt2, Pt3 and Pt5": "8 Pt at 2.75 to 2.76 Å and 4 Zn at 2.74 to 2.76 Å [cuboctahedron]", "Pt4": "8 Pt (2 at 2.75 and 6 at 2.76 Å), 2 Mn at 2.76 Å and 2 Zn at 2.77 Å [cuboctahedron]", "Zn1 and Zn2": "12 Pt at 2.74 to 2.77 Å [cuboctahedron]"}, "shortest_distances_of_other_pairs_Å": {"Zn–Zn": 3.87, "Mn–Mn": 3.9, "Mn–Zn": 3.91}, "lowest_mixture_of_other_formulas": [{"formula": "MnPt15Zn4", "space_group": "P4/mmm", "share_of_atoms": 0.833, "formation_energy_eV_per_atom": -0.398, "structure_is_from": "Alexandria"}, {"formula": "MnPt6Zn", "space_group": "P4/mmm", "share_of_atoms": 0.167, "formation_energy_eV_per_atom": -0.447, "structure_is_from": "Alexandria"}], "energy_above_that_mixture_meV_per_atom": 0}, "structure": {"cell": {"a": 3.9, "c": 15.574}, "sites": [["Mn", "1a", 0, 0, 0], ["Pt", "1c", 0.5, 0.5, 0], ["Pt", "1d", 0.5, 0.5, 0.5], ["Pt", "2h", 0.5, 0.5, 0.25], ["Pt", "4i", 0, 0.5, 0.1253], ["Pt", "4i", 0, 0.5, 0.3751], ["Zn", "1b", 0, 0, 0.5], ["Zn", "2g", 0, 0, 0.2513]], "relaxed_in": "r²SCAN", "before_relaxation": {"source": "a calculated one from the Alexandria database", "space_group": "P4/mmm", "cell": {"a": 3.93, "c": 15.701}, "sites": [["Mn", "1a", 0, 0, 0], ["Pt", "1c", 0.5, 0.5, 0], ["Pt", "1d", 0.5, 0.5, 0.5], ["Pt", "2h", 0.5, 0.5, 0.2495], ["Pt", "4i", 0, 0.5, 0.1243], ["Pt", "4i", 0, 0.5, 0.3748], ["Zn", "1b", 0, 0, 0.5], ["Zn", "2g", 0, 0, 0.2507]]}}, "notes_on_the_results": {"notes": ["The relaxed crystal is itself among the listed phases, one from Alexandria.", "The magnetic order is undecided, since the lowest states are too close to rank with confidence."]}, "run_times": {"relaxation_and_ground_state": ["The learned potential PET-OMat, first guess at the structure, which DFT may not use (16 atoms): 10 s on 4 vCPUs (AMD EPYC).", "Our DFT code, r²SCAN single point, 3 runs (16 atoms, spin-polarised): from 9 s (32 k-points) to 39 s (200 k-points, light settings) on 4 vCPUs (AMD EPYC), summing to 83 s.", "Our DFT code, r²SCAN single point, 10 runs (spin-polarised): from 14 s (16 atoms, 256 k-points, light settings) to 1.9 min (64 atoms, 64 k-points, light settings) on 16 vCPUs, summing to 7.5 min.", "Our DFT code, r²SCAN relaxation (16 atoms, 196 k-points, spin-polarised, 5 steps): 23 s on 16 vCPUs (AMD EPYC).", "Our DFT code, r²SCAN single point with band energies (16 atoms, 1,152 k-points, bands at 111 k-points, spin-polarised): 66 s on 16 vCPUs (AMD EPYC).", "Our DFT code, r²SCAN single point with density of states (16 atoms, 98 k-points, 784-point k-mesh for the density of states, spin-polarised): 25 s on 16 vCPUs (AMD EPYC).", "Our DFT code, r²SCAN+SOC single point with density of states (16 atoms, 98 k-points, 784-point k-mesh for the density of states): 81 s on 16 vCPUs (AMD EPYC).", "Together these used 3.0 vCPU-hours."]}}